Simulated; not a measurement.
{"film": "amorphous InGaZnO₄ (cooled at 270 K/ps)", "defect": "one H in an oxygen vacancy", "method": "Plane-wave PAW DFT in VASP 6.6.1, with the potentials In_d, Ga_d_GW, Zn, O and H, at 450 eV, in a periodic amorphous cell of about 72 metal atoms, made self-consistent at the one k-point (¼, ¼, ¼). Each run begins with a rough one in PBEsol, which in a charged cell gives a BRMIX warning, as it starts from neutral atoms. Every run is a single point at a structure that r²SCAN relaxed in our DFT code, in a cell that a learned potential had quenched. A defect's structure is a minimum from a search about one site. It needn't be the lowest there, nor its charge the stable one. The cell has one defect for about 100 O, and a uniform background cancels any charge. Its O are matched to the perfect film's by the least movement, which also names any vacant site, and a distance from the defect is from the nearest of that site and its H. r²SCAN and LAK are meta-GGAs, and HSE06 is a screened hybrid. A shift is a core electron's binding energy, as XPS sees it, less its element's mean in the perfect cell. An initial-state shift has no hole, and is that of the depth of r²SCAN's 1s level, for the metals too. A shift with the hole comes from the cost in total energy of taking an electron from one atom's O 1s, In 3d, Ga 2p or Zn 2p shell and out of the cell, while the valence electrons relax, without spin, and the atoms and the other core electrons are held. That cost less the 1s level's depth is set against its mean over eight O, or two atoms of that metal, drawn at random from the perfect cell, and the difference is added to the initial-state shift. A defect's cell is aligned with the perfect one on the levels of the half of the atoms that lie furthest from the defect. The atoms described are any hydroxyl's O, the nearest metal to any H on metal and, where electrons are trapped, the nearby metal or pair of metals whose spheres gain most s electrons in r²SCAN. Beside an H, those must also match the metals that hold the electrons in our DFT code. If that leaves no O or no metal, the most changed one is added, which is that within 4 Å whose 1s level the defect moves most, up or down. In, Ga and Zn count as bonded to O within 2.65, 2.35 and 2.5 Å, and to H within 2.45, 2.2 and 2.25, and H to O within 1.3.", "film's_making": "The film is modelled by 8 cubic, periodic and stoichiometric cells of 168 atoms, with no surface and no hydrogen of their own. A learned potential cooled each from a melt, at 270 K/ps from 1,900 to 700 K, at no pressure. r²SCAN relaxed the cells to zero pressure, though a cube keeps a shear stress of about 1 GPa, and aged them: it put a vacancy (neutral, and +2) or a proton at each O, or a hydride beside each metal atom, relaxed, undid that and relaxed again, and kept any form that was over 0.04 eV lower with no O–O or metal–metal bond. A wider search can still find lower ones. A sputtered or ALD film isn't made so, and its structure may differ.", "known_errors": "An initial-state shift can have the wrong sign beside a defect: in our first 450 or so defects, r²SCAN's hole added 0.4 to 1.0 eV at a hydroxyl, and took 0.3 to 1.0 eV from a metal with trapped electrons, 0.2 ± 0.1 from a hydride's metal and 0.1 ± 0.2 from an O beside a vacancy. Beside a charged defect that was alone, with no free carriers, the shifts would be roughly 0.2 eV higher for each positive charge and lower for each negative one, which can be 100% of them, and that isn't added. The few drawn atoms leave the zero of the shifts with a hole unsure by about 0.04 eV, or 8% of a shift of 0.5 eV. In five defects' cells, a cutoff of 600 eV or four k-points moved r²SCAN's shifts by at most 0.01 eV, or 2% of their mean size. Between gases, such shifts were within about 5% of those of PySCF with all electrons, though each metal had only two or three gases. No larger cell was tried, and no second code has repeated a film.", "lab_check": "Against hydroxyls' measured O 1s shifts in eight crystalline hydroxides and oxyhydroxides, r²SCAN's were 14% (0.16 eV) off on average, mostly too small, which passes our bar of 25%. LAK's and HSE06's were 12% off. In amorphous InGaZnO₄, ZnGa₂O₄ and ZnAl₂O₄, seven separations of O 1s from a metal's line, less the same in that metal's own oxide, were 92% (0.23 eV) off in r²SCAN, which misses that bar, though the sources themselves scatter by 0.1 to 0.3 eV. The shifts of metal–metal bonds in GaSe and InSe had the right sign and were 33% too small, but are too few for a test. No shift at a vacancy or a hydride was checked.", "series": "XPS shifts: single H atoms in oxygen vacancies in amorphous InGaZnO₄ (cooled at 270 K/ps)", "cell": {"name": "cell 8, site 125", "atoms_with_no_defect": "In24 Ga24 Zn24 O96", "side_Å": 12.96, "film's_density_g/cm³": 5.75}, "charge": "−1", "hydrogen_is": "H on metal", "metals_about_the_vacant_site_in_the_perfect_film": "InZn3", "atoms_within_4_Å_of_the_defect_or_described_below,_by_their_numbers_in_this_cell,_xyz_in_Å": "the vacant site: 1.88 -2.62 1.44; H 167: 0.00 0.00 0.00; In 20: 2.66 -1.26 1.29; Zn 68: 0.13 1.17 1.17; Zn 52: -1.39 -0.80 -0.43; In 18: 1.84 -4.38 1.29; Zn 63: 1.81 -2.60 3.43; Zn 70: 1.81 0.90 -1.22; O 84: 0.05 2.00 -1.75; O 101: 1.71 0.41 2.13; O 114: 1.02 -4.38 3.41; O 142: -1.01 -2.40 -1.32; O 160: 2.73 -0.77 -0.73; O 141: -0.22 -4.70 1.05; O 158: -1.07 0.62 2.73; O 76: 1.65 -4.52 -0.91; O 123: -2.67 0.61 -1.33; O 134: -2.68 -1.39 0.90; O 164: -0.06 3.06 1.16; O 163: 2.08 2.66 -0.47; O 157: 3.35 -2.60 4.57; O 78: -1.13 -2.33 3.11; Ga 27: -2.16 -0.90 2.56; O 116: 3.42 -5.72 0.97; Ga 37: -1.48 1.63 -2.73; O 96: 0.89 -1.04 4.43; Zn 53: -0.61 -4.13 -0.69; O 75: 5.43 -3.07 1.95; Ga 45: 0.39 3.57 -0.58; O 109: 4.49 -0.05 1.64; In 22: -1.22 -4.43 2.84; O 94: -3.32 1.45 1.45; O 85: -1.57 -0.10 -3.57; Ga 32: 0.39 0.67 3.90; O 72: 2.45 0.77 -3.06", "about_this_form": ["Its H is bonded as at charge +1, and metals nearby trap the two further electrons. Except in Ga-rich films with no In, such forms nearly always lie over their site's form at +1 in HSE06, even with the Fermi level at the conduction edge.", "The film doesn't go back once this defect is undone, so its changes include a lasting rearrangement."], "atoms": [{"line": "O 1s of atom 160", "is": "the most changed O within 4 Å", "neighbours_(and_how_many_O_each_metal_has)": "Ga at 1.84 Å (4 O), Zn at 1.97 Å (4 O), In at 2.08 Å (3 O)", "from_the_defect_Å": 2.93, "in_the_perfect_film": "Ga at 1.79 Å (4 O), Zn at 2.01 Å (5 O), In at 2.06 Å (6 O)", "moved_from_there_Å": 0.17, "initial-state_shift_in_r²SCAN_eV": 0.56, "of_which_the_change_from_the_perfect_film_eV": 0.84, "shift_with_the_hole_eV": {"r²SCAN": 0.64, "LAK": 0.66, "HSE06": 0.64}}, {"line": "Zn 2p of atom 68", "is": "the nearest metal to an H on metal", "neighbours": "O at 1.90, 2.00 and 2.04 Å; H at 1.66 Å; nearest metal Ga at 2.80 Å", "from_the_defect_Å": 1.66, "in_the_perfect_film": "O at 1.89, 1.91, 2.10 and 2.11 Å; nearest metal Ga at 2.79 Å", "moved_from_there_Å": 0.28, "initial-state_shift_in_r²SCAN_eV": 0.79, "of_which_the_change_from_the_perfect_film_eV": 0.54, "shift_with_the_hole_eV": {"r²SCAN": 0.41, "LAK": 0.39, "HSE06": 0.42}}, {"line": "In 3d of atom 20", "is": "a metal with a share of the trapped electrons", "neighbours": "O at 2.08, 2.10 and 2.23 Å; nearest metal Zn at 2.66 Å", "from_the_defect_Å": 1.57, "in_the_perfect_film": "O at 2.06, 2.07, 2.16, 2.17, 2.50 and 2.52 Å; nearest metal Zn at 3.00 Å", "moved_from_there_Å": 2.31, "s_electrons_gained_in_r²SCAN": 0.17, "initial-state_shift_in_r²SCAN_eV": 0.93, "of_which_the_change_from_the_perfect_film_eV": 0.83, "shift_with_the_hole_eV": {"r²SCAN": 0.43, "LAK": 0.41, "HSE06": 0.46}}, {"line": "Zn 2p of atom 63", "is": "a metal with a share of the trapped electrons", "neighbours": "O at 1.91, 1.94 and 2.07 Å; nearest metal In at 2.66 Å", "from_the_defect_Å": 1.99, "in_the_perfect_film": "O at 1.88, 1.93, 2.05 and 2.09 Å; nearest metal In at 2.90 Å", "moved_from_there_Å": 0.2, "s_electrons_gained_in_r²SCAN": 0.04, "initial-state_shift_in_r²SCAN_eV": 1.14, "of_which_the_change_from_the_perfect_film_eV": 1.14, "shift_with_the_hole_eV": {"r²SCAN": 0.54, "LAK": 0.51, "HSE06": 0.56}}], "other_atoms_within_4_Å": {"columns": "the atom (and its neighbours), its distance from the defect in Å, its initial-state shift in r²SCAN, and the change in that from the perfect film, in eV", "rows": ["Zn 52 (3 O and 1 H, was 4 O) 1.66 0.62 0.40", "In 18 (4 O, was 5 O) 1.77 0.83 0.72", "Zn 70 (4 O, was 5 O) 2.36 0.29 0.67", "O 84 (Ga2Zn2) 2.66 0.05 0.19", "O 101 (In2GaZn, was InZn3) 2.76 0.25 0.09", "O 114 (In2GaZn) 2.78 0.27 0.27", "O 142 (Zn3, was InZn3) 2.92 -0.59 -0.82", "O 141 (In2Zn) 2.98 -0.35 -0.02", "O 158 (Ga2Zn) 2.99 0.49 -0.08", "O 76 (In3Zn, was In4Zn) 3.03 0.27 0.07", "O 123 (Ga3Zn) 3.04 0.83 -0.07", "O 134 (Ga2Zn) 3.15 0.33 0.12", "O 164 (GaZn2) 3.28 -0.19 -0.06", "O 163 (Ga2Zn) 3.41 -0.40 -0.02", "O 157 (In2Zn) 3.45 -0.08 0.11", "O 78 (In2Ga) 3.46 0.15 0.01", "Ga 27 (4 O) 3.47 0.18 0.05", "O 116 (In2Zn) 3.49 0.07 -0.06", "Ga 37 (5 O) 3.51 -0.12 0.03", "O 96 (In2GaZn) 3.53 0.42 -0.13", "Zn 53 (4 O) 3.61 -0.39 -0.34", "O 75 (Ga2Zn) 3.62 0.33 0.26", "Ga 45 (5 O) 3.63 -0.22 0.06", "O 109 (In2GaZn, was InGaZn) 3.67 0.55 0.52", "In 22 (6 O) 3.85 -0.19 0.04", "O 94 (InGa2) 3.90 0.31 0.16", "O 85 (InGa2Zn, was InGa2) 3.91 0.30 -0.03", "Ga 32 (5 O, was 4 O) 3.98 0.40 -0.28", "O 72 (InZn3) 3.99 -0.14 0.18"]}, "initial-state_shifts_in_r²SCAN_of_the_cell's_95_O": {"mean_change_from_the_perfect_film_of_the_21_within_4_Å_eV": 0.07, "greatest_eV": {"here": 0.92, "at_the_same_sites_in_the_perfect_film": 0.92}, "number_over_+0.8_eV": {"here": 3, "at_the_same_sites_in_the_perfect_film": 5}}, "rough_addition_to_the_shifts_beside_the_defect_if_it_were_alone,_with_no_background_or_free_carriers,_as_a_point_charge_in_the_film's_calculated_static_permittivity_eV": -0.21, "mean_seconds_for_one_hole_on_16_vCPUs,_with_the_last_two_starting_from_r²SCAN's_orbitals": {"the start in PBEsol": 272, "r²SCAN": 469, "LAK": 539, "HSE06": 2868}, "run_times": ["r²SCAN ground state, with core levels and field gradients, in VASP, 2 runs (168 atoms): 628 to 765 s each on 16 vCPUs (Intel Xeon).", "single points with a core hole in r²SCAN, then LAK, then HSE06, in VASP, 4 runs (168 atoms): 3,429 to 4,758 s each on 16 vCPUs (AMD EPYC, Intel Xeon).", "LAK ground state, with core levels and field gradients, in VASP (168 atoms): 832 s on 16 vCPUs (AMD EPYC).", "HSE06 ground state, with core levels and field gradients, in VASP (168 atoms): 3,011 s on 16 vCPUs (Intel Xeon)."]}